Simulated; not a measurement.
{"property": "adsorption energy", "adsorbate": "WF6", "adsorbate_name": "tungsten hexafluoride", "adsorbate_formula": "F6W", "surface": "bare RuAl(110)", "series": ["Adsorption of compounds of W on bare RuAl(110), changing the ligands", "Adsorption of the compounds MF6 on bare RuAl(110), changing the central atom M", "Adsorption of WF6 on bare silicides and aluminides, changing the compound"], "definition": "The energy of the slab with one adsorbate, less those of the relaxed clean slab and the free adsorbate, so that a negative one means binding. It has no zero-point, thermal or spin–orbit term.", "method": "Plane-wave PAW DFT, with a dipole correction and Gaussian smearing of 0.2 eV, extrapolated to none. r²SCAN+rVV10 relaxed the slabs at a cutoff of 570 eV with a shifted 2×2 mesh, and their energies are single points with a Γ-centred 3×3 mesh. rev-vdW-DF2 and vdW-DF2 each relaxed the lowest structure and its references again, with no search of its own (so a looser form may be lower in it) and with the slab scaled to its own lattice, at 510 eV (570 for vdW-DF2). The free adsorbate is in a box, at Γ with 0.01 eV of smearing. The DFT code's cutoffs are the middle of a smooth edge, and its single points have its search for lower electronic states. The slab's runs have no spin, though r²SCAN+rVV10 would lower the clean one's free energy at this smearing by 0.04 eV by making it magnetic, which is probably an artefact.", "slab": "The slab was cut from the bulk crystal, with 4 atomic layers. The lowest 2 are held at the bulk's places. Its cell has 32 Ru and 32 Al, and one adsorbate on one side, which is 1.00 per nm².", "search": "The learned potential PET-MAD with D3 and another learned potential proposed poses from 240 starts and 48 further moves. DFT took a few steps in 11 trials, and went on to relax 5. The search was for the whole molecule, and didn't look for its reactions, whose products may lie much lower. Starts were put in contact, so a barrier may lie between the gas and a structure here.", "known_errors": "Against 16 measured energies of NH₃ and small organic molecules on Cu, Ag, Au and Pt, r²SCAN+rVV10 failed our check. It missed them by 0.22 eV on average (31% of their mean), always binding too strongly, and changes between like cases by 0.22 eV (42%). The other methods' errors in the energies were 11% in rev-vdW-DF2, 34% in vdW-DF2 and 55% in RPBE (4 cases). None of those adsorbates had F or W. Against the RPA on its own structures, on Cu, Ru, Mo and TiN, r²SCAN+rVV10 bound molecules more strongly by 0.42 eV on average (44%, in 38 cases), and atoms and radicals by 0.45 eV (12%, in 17). rev-vdW-DF2 did so by 21% and 13%. In 70 random cases, two searches that were at least as thorough as this one differed by over 0.05 eV in five (by up to 1.2 eV, or about 50%), and in a sixth only one of them found a minimum with the molecule whole. So a lower structure is missed in a few per cent or more. In 25 cases, 1.3 to 2 times the area moved the energy by 0.02 eV on average (1%), and 0.19 at most. On ten metallic faces two more held layers moved CO's and O's energies by 0.06 eV on average (2%), and by 0.13 at most.", "doubts": ["Some of these results are doubtful; see the notes after them."], "adsorption_energy_eV": {"r²SCAN+rVV10": -1.91, "rev-vdW-DF2": -1.58, "vdW-DF2": -1.29}, "agreement": "The 3 functionals agree on the sign. They span 0.62 eV, or 32% of r²SCAN+rVV10's value.", "lower_product_from_another_start": {"about": "So in r²SCAN+rVV10 the whole adsorbate is at best metastable. The barrier to this wasn't calculated and may be high, and other products may lie lower.", "binding": "It is split into F4W (bonded to the surface's Al and Ru) and 2 × F (bonded to the surface's Al and Ru). Within the adsorbate 2 W–F bonds opened.", "energy_from_the_same_zero_eV": {"r²SCAN+rVV10": -2.74, "rev-vdW-DF2": -2.34, "vdW-DF2": -2.2}}, "in_r²SCAN+rVV10": {"geometry": {"about": "A bond here is a distance within 0.4 Å of the sum of two covalent radii, or 0.3 Å with H.", "binding": "Its W is bonded to 1 Ru of the surface; 4 of its F are each bonded to 1 Al of the surface; 1 of its F is bonded to 1 Ru of the surface.", "bonds_to_the_surface": {"adsorbate W (which had bonds to 6 F) to surface Ru": {"ang": [2.33], "bond_index_ICOBI": [1.23]}, "adsorbate F (which had bonds to 1 W) to surface Al": {"ang": [1.86, 1.86, 1.89, 1.89], "bond_index_ICOBI": [0.37, 0.37, 0.32, 0.32]}, "adsorbate F (which had bonds to 1 W) to surface Ru": {"ang": [2.28], "bond_index_ICOBI": [0.12]}}, "height_of_its_lowest_F_over_the_outermost_Al_and_Ru_ang": 1.89, "its_most_changed_bonds_free_and_adsorbed_ang": {"W–F": [[1.838, 2.178], [1.838, 2.175], [1.838, 2.054], [1.838, 2.054]]}, "largest_move_in_the_slab_but_for_H_ang": {"Ru": 0.35}, "shortest_distance_to_its_periodic_images_ang": 6.27}, "parts_of_the_energy_eV": {"straining_the_slab": 0.93, "straining_the_adsorbate": 6.55, "between_its_periodic_images_without_the_slab": 0.01, "joining_the_two_in_those_shapes": -9.4}, "rVV10's_term_within_the_whole_eV": -0.57, "bader_charges_e": {"net_on_the_adsorbate's_atoms": -2.03, "at_its_closest_bonds_before_and_after": {"adsorbate W (which had bonds to 6 F)": [3.51, 2.47], "surface Al": [1.72, 1.98], "adsorbate F (which had bonds to 1 W)": [-0.58, -0.82], "surface Ru": [-1.84, -1.7]}}, "dipole_of_the_free_adsorbate_debye": 0.0, "work_function_clean_and_covered_eV": [4.82, 5.64], "d_band_centre_of_the_clean_site_from_the_fermi_level_eV": {"Ru": -0.92}, "other_relaxed_structures": [{"binding": "Its W is bonded to 1 Ru of the surface; 3 of its F are each bonded to 1 Al of the surface; 1 of its F is bonded to 1 Ru of the surface.", "closest_bonds": ["adsorbate W (which had bonds to 6 F) to surface Ru, 2.36 Å", "adsorbate F (which had bonds to 1 W) to surface Al, 1.80 Å"], "energy_from_the_same_zero_eV": -1.91}, {"binding": "1 of its F is bonded to 1 Al of the surface; 2 of its F are each bonded to 1 Ru of the surface.", "closest_bonds": ["adsorbate F (which had bonds to 1 W) to surface Al, 1.79 Å", "adsorbate F (which had bonds to 1 W) to surface Ru, 2.15 Å"], "energy_from_the_same_zero_eV": -1.23}], "structure": {"about": "In Å, from the slab's nearest atom, with z along the outward normal.", "cell_ang": [[11.907, 0.0, 0.0], [-5.954, 8.42, 0.0], [0.0, 0.0, 27.0]], "adsorbate": ["W 2.05 -2.07 1.69", "F 0.34 -3.41 1.68", "F 2.66 -0.11 1.75", "F 3.95 -2.07 2.05", "F 2.67 -4.03 1.74", "F 0.33 -0.73 1.68", "F 1.46 -2.07 3.48"], "nearest_atoms_of_the_slab": ["Al 0.00 0.00 0.00", "Al 0.01 -4.14 0.00", "Al 3.04 -4.29 -0.09", "Al 3.03 0.16 -0.09", "Ru 4.43 -2.07 -0.19", "Ru 1.52 -2.07 -0.58", "Ru -1.49 -2.07 -0.30", "Ru 1.46 2.21 -0.27", "Ru 1.47 -6.35 -0.27", "Ru 4.51 -6.34 -0.25", "Ru 4.51 2.20 -0.26", "Al 5.94 0.00 -0.24", "Al 5.94 -4.14 -0.24", "Al -2.98 0.01 -0.22", "Al -2.98 -4.16 -0.22"]}}, "as_the_other_functionals_relaxed_it": {"rev-vdW-DF2": {"lattice_longer_by_percent": 0.5, "bond_from_its_W_to_Ru_ang": 2.37}, "vdW-DF2": {"lattice_longer_by_percent": 2.7, "binding": "Its W is bonded to 1 Ru of the surface; 4 of its F are each bonded to 1 Al of the surface.", "bond_from_its_W_to_Ru_ang": 2.41}}, "orbital_levels_from_the_vacuum_eV": {"about": "An empty level within 1.2 eV of the vacuum is left out.", "r²SCAN+rVV10": {"free_adsorbate": {"highest_filled": -11.17, "lowest_empty": -5.23}}}, "notes_on_the_results": {"doubts": ["It counts as whole, but has 2 W–F bonds stretched by over 18%, and so has gone part of the way to a reaction."]}, "runs_below": "They are those on the slab with its adsorbate, and any that ran out of memory. The references' had like inputs, and are left out with their warnings. The first steps were stopped after six on purpose, which the DFT code can call a failure.", "run_times": ["relaxations with a learned potential, and not DFT (71 atoms): 28 s on one shared H100.", "search for poses with the learned potential PET-MAD-S 1.6.0 and D3 (71 atoms): 733 s on 16 vCPUs (AMD EPYC).", "r²SCAN+rVV10 first steps from several poses in the DFT code, 3 runs (71 atoms): 308 to 687 s each on 8 vCPUs (AMD EPYC, Intel Xeon).", "r²SCAN+rVV10 relaxation, 5 runs (71 atoms): 74 to 244 s each on 8 vCPUs (AMD EPYC, Intel Xeon).", "r²SCAN+rVV10 single point, 5 runs (71 atoms): 211 to 552 s each on 8 vCPUs (AMD EPYC, Intel Xeon).", "rev-vdW-DF2 relaxation, 2 runs (71 atoms): 196 to 407 s each on 8 vCPUs (Intel Xeon).", "rev-vdW-DF2 single point, 2 runs (71 atoms): 77 to 131 s each on 8 vCPUs (AMD EPYC, Intel Xeon).", "vdW-DF2 relaxation, 2 runs (71 atoms): 177 to 184 s each on 8 vCPUs (AMD EPYC).", "vdW-DF2 single point, 2 runs (71 atoms): 131 to 211 s each on 8 vCPUs (AMD EPYC, Intel Xeon)."]}